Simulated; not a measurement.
{"formula": "CsReBr4", "space_group": "Pbca", "property": "electric field gradients and quadrupole couplings", "method": {"name": "r²SCAN+rVV10", "program": "dft", "known_error": "In our tests on 74 crystals, none a known magnet or with a U, 83 quadrupole couplings lay typically 10% from the measured ones, but small ones can be far off, and in four salts with nearly degenerate d orbitals Fe's Mössbauer splittings were mostly 1.6 to 3 times too large."}, "notes": ["The gradients are for atoms at rest. Vzz is the tensor's principal value of largest size. A coupling is the size of eQVzz/h, for the isotope's tabulated quadrupole moment Q (Stone, IAEA, INDC(NDS)-0833, 2021). A site's number counts its element's sites in the structure's order. The gradients are calculated with harder PAW data than usual, which can change the gradients at elements other than Re by about a tenth.", "Spin–orbit coupling is left out, which can move the gradients at and beside Re. In our tests it moved some heavy elements' by next to nothing, and Bi's in Bi₂Se₃ by over half.", "The gradients are those of the magnetic state, whose order, uneven filling of the orbitals or slight distortion can give a site a gradient or an asymmetry that the structure's symmetry forbids. Where it makes a site's atoms differ, the largest is given. An NQR line leaves out the hyperfine field of that order, which would split it.", "The remaining notes are on the crystal's structure and ground state.", "Without a U, the gap in r²SCAN+rVV10 of a compound with moments on an open d shell can be several times too narrow.", "The magnetic orders were compared without spin–orbit coupling, which is strong on Re, and can change which is lowest.", "r²SCAN+rVV10 can choose the wrong magnetic order, or give one to a crystal that really has none."], "values": {"sites": {"Cs": {"Vzz_1e21_V_per_m2": 3.03, "asymmetry": 0.72, "isotope": "133Cs", "quadrupole_coupling_size_MHz": 0.251, "highest_NQR_line_MHz": 0.051}, "Re": {"Vzz_1e21_V_per_m2": 42.8, "asymmetry": 0.01, "Vzz_axis": "towards a neighbouring Re", "isotope": "187Re", "quadrupole_coupling_size_MHz": 2006, "highest_NQR_line_MHz": 602}, "Br1": {"Vzz_1e21_V_per_m2": 35.3, "asymmetry": 0.18, "isotope": "79Br", "quadrupole_coupling_size_MHz": 263, "highest_NQR_line_MHz": 132}, "Br2": {"Vzz_1e21_V_per_m2": 35.8, "asymmetry": 0.28, "isotope": "79Br", "quadrupole_coupling_size_MHz": 267, "highest_NQR_line_MHz": 135}, "Br3": {"Vzz_1e21_V_per_m2": 36.3, "asymmetry": 0.16, "isotope": "79Br", "quadrupole_coupling_size_MHz": 271, "highest_NQR_line_MHz": 136}, "Br4": {"Vzz_1e21_V_per_m2": 36.2, "asymmetry": 0.14, "isotope": "79Br", "quadrupole_coupling_size_MHz": 270, "highest_NQR_line_MHz": 135}}}, "structure": {"cell": {"a": 10.314, "b": 12.296, "c": 12.778}, "sites": [["Cs", "8c", 0.1753, 0.1998, 0.1398], ["Re", "8c", 0.0599, 0.0156, 0.4286], ["Br", "8c", 0.0304, 0.2139, 0.3964], ["Br", "8c", 0.0868, 0.0094, 0.7245], ["Br", "8c", 0.1482, 0.6647, 0.8803], ["Br", "8c", 0.2206, 0.5587, 0.4972]], "relaxed_in": "r²SCAN+rVV10", "starting_structure": "a measured one from the Crystallography Open Database"}, "ground_state": {"method": "r²SCAN+rVV10", "program": "dft", "energy_above_hull_meV_per_atom": 52, "magnetic_order": "antiferromagnetic"}, "notes_on_the_results": {"notes": ["Among the atoms of Re, Vzz lies along 4 different directions.", "By Löwdin's projections, Re's d orbitals hold 5.60 electrons, and dxy + dx²−y² − (dxz + dyz)/2 − dz² is −0.19, with z along the axis of Vzz. These counts move charge from anions to cations, so they compare only between sites with like neighbours, and to about 0.03 electron. A positive imbalance makes Vzz more positive, but uneven p orbitals, which aren't counted, often outweigh it."]}, "run_times": {"this_property": ["r²SCAN+rVV10 single point with electric field gradients (48 atoms, 36 k-points, spin-polarised, 800 eV cutoff): 15 min on 32 vCPUs (AMD EPYC).", "r²SCAN+rVV10 single point (48 atoms, 36 k-points, spin-polarised): 6.6 min on 16 vCPUs (AMD EPYC).", "Together these used 10 vCPU-hours."]}}